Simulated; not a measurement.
{"molecule": "BH(NMe2)2", "what": "How bis(dimethylamino)borane ionises, takes up an electron and breaks into ions, in the gas", "formula": "C4H13BN2", "ligands": {"NMe2": "dimethylamido"}, "about": "Each species is calculated as one molecule in vacuum, in its lowest form found. Molecules are chosen to fill series, and some have never been made.", "series": ["The ions of MH(NMe2)2, in the gas", "The ions of B(NMe2)2X, in the gas", "The ions of BHX2, in the gas", "The ions of BH₃₋ₙ(NMe2)ₙ, in the gas", "The ions of BH(NMe2)ₙ, in the gas", "Ions by the loss of H from MH(NMe2)2, in the gas", "Ions by the loss of X from B(NMe2)2X, in the gas", "Ions by the loss of H from BHX2, in the gas", "Ions by the loss of H from BH₃₋ₙ(NMe2)ₙ, in the gas", "Ions by the loss of H from BH(NMe2)ₙ, in the gas", "Ions by the loss of NMe2 from MH(NMe2)2, in the gas", "Ions by the loss of NMe2 from B(NMe2)2X, in the gas", "Ions by the loss of X from BHX2, in the gas", "Ions by the loss of NMe2 from BH₃₋ₙ(NMe2)ₙ, in the gas"], "method": {"program": "PySCF 2.15.1, with density fitting. Our own code converges most of its orbitals, by direct minimisation, moves the atoms, and does some of its sums in a faster order.", "structures": "Relaxed in ωB97X-D3(BJ) and def2-TZVP (def2-SVP on C and H past 12 atoms), with core potentials beyond Kr, and with diffuse s and p functions for an anion. Differences of its forces gave the harmonic vibrations. Hirshfeld's charges and spins rest on spherical, spin-restricted Hartree–Fock atoms in their ground configurations, with fractional fillings.", "search": "A neutral's shapes, conformers and spins were searched with the learned potential OrbMol-v2, and then with DFT. Each ion was relaxed in its likely spins, first in def2-SVP, from the neutral's structure, from forms that the potential proposed and, with up to 8 atoms, from stretched and bent ones. NMe2⁺ also started with a hydrogen moved on to the radical's N, O or S. An ion is given in the lowest form that any start reached, even if its bonds changed. Other isomers weren't searched for, and may lie lower.", "energies": "Differences of single points on those structures, with all electrons and scalar relativity (X2C), in x2c-TZVPPall with diffuse s, p and d functions (on H, x2c-TZVPall with a diffuse s). Each electronic state is the lowest found in ωB97X-D3(BJ), and the other methods start from it. Open shells are unrestricted, and so is a singlet where that was found to lower it. The main method is ωB97M-V, whose VV10 term is added after convergence, and B2GP-PLYP is a double hybrid. Each species has the spin that is lowest in ωB97M-V, unless all three other functionals put another lower. PBE0, and r²SCAN more so, tend to spread a hole or an extra electron too widely, which makes such ions too stable. An anion counts only if it holds its electron, in ωB97M-V and at its own structure, since the energy of one that doesn't depends on the basis.", "CCSD(T)": "On BHandHLYP's determinant of the same state, in x2c-QZVPPall with diffuse s to f functions (on H, x2c-TZVPPall with diffuse s and p). The empty orbitals are cut to the natural ones with fillings over about 10⁻⁴, and MP2 adds the rest. The valence is correlated, with the outer core of groups 1 to 12 and the filled d shell of groups 13 and 14. It isn't extrapolated to a complete basis.", "shared_terms": "Every method's value includes the same spin–orbit shift, from two-component X2C with Boettger's screening, in a split-valence basis, with 30% exact and 70% non-collinear Slater exchange, whose spin part is scaled where a transition metal's spin would otherwise change. In tests that scaling itself lowered a state by up to 0.14 eV (2% of an ionisation energy), and which states had it isn't recorded. The shift can also miss much of a degenerate level's lowering, which matters most in small radicals of heavy metals. Adiabatic values and thresholds are for 0 K, with the same unscaled zero-point energies. Vertical ones have none. An affinity is positive where the anion lies below the neutral.", "neutrals_whose_search_was_refined_in_PBE0-D3(BJ)_in_dft": ["BH(NMe2)2", "B(NMe2)2", "BH(NMe2)", "NMe2"]}, "checks_against_measurements": ["On 58 measured vertical ionisation energies of main-group molecules (all closed-shell, and mostly halides, hydrides and organics), ωB97M-V is off by a mean of 0.14 eV (1.3%), which passes the limit of 3% that was set beforehand, as do its trends. Its mean signed error is -0.7%, and its largest is 0.64 eV. Its differences between related molecules are 8% off, and 123 of the 123 that are clearly not zero have the right sign. The other methods' mean errors are PBE0-D3(BJ) 2.6% on 58, r²SCAN-D4 3.9% on 58, B2GP-PLYP-D3(BJ) 1.5% on 58, CCSD(T) 0.8% on 57.", "On 34 measured adiabatic ionisation energies of main-group molecules (mostly small hydrides, halides and alkyls, and none of Ga, In, Sn or Zn), ωB97M-V is off by a mean of 0.16 eV (1.6%), which passes the limit of 3% that was set beforehand, as do its trends. It had no case like this one, so this counts as unchecked.", "On 16 measured thresholds of dissociative ionisation (of halomethanes, three hydrides and three carbonyls), ωB97M-V is off by a mean of 0.25 eV (2.1%), which passes the limit of 3% that was set beforehand, as do its trends. It had no case like this one, so this counts as unchecked.", "Vertical affinities and the other thresholds have no check of their own."], "check_of_the_search": "120 of these molecules, of up to 25 atoms, were drawn at random and calculated again from other starts, with twice the search. Of 63 main-group ones, 59 kept their ionisation energies and adiabatic affinity within 0.05 eV (about 0.5% of an ionisation energy), and in 1 a value changed by over 0.2 eV or only one search found the ion. Of 57 with a transition metal, 54 kept their ionisation energies and adiabatic affinity within 0.05 eV (about 0.5% of an ionisation energy), and in none a value changed by over 0.2 eV or only one search found the ion.", "check_in_a_second_code": "Psi4 1.11 repeated ωB97M-V's single points for 56 small molecules drawn at random, from its own first guess and with no search for the electronic state. Of 99 adiabatic ionisation energies and affinities, 88 agree within 0.02 eV (about 0.2% of an ionisation energy, or 1% of an affinity), and 9 differ by over 0.1 eV. In 8 of those Psi4's total energies are the higher, as they would be if it stopped in a higher state. The median difference is 0.3 meV. ", "ionisation": {"vertical_ionisation_energy": {"eV": {"ωB97M-V": 7.85, "PBE0-D3(BJ)": 7.57, "r²SCAN-D4": 7.38, "B2GP-PLYP-D3(BJ)": 7.78, "CCSD(T)": 7.87}, "agreement": "They agree on its sign, and span 0.49 eV (6% of ωB97M-V's).", "of_which_eV": {"spin–orbit": 0.0}}, "adiabatic_ionisation_energy": {"eV": {"ωB97M-V": 7.71, "PBE0-D3(BJ)": 7.45, "r²SCAN-D4": 7.26, "B2GP-PLYP-D3(BJ)": 7.64, "CCSD(T)": 7.73}, "agreement": "They agree on its sign, and span 0.47 eV (6% of ωB97M-V's).", "of_which_eV": {"zero-point": -0.05, "spin–orbit": 0.0}}, "the_ion's_relaxation_from_the_neutral's_structure_in_ωB97M-V_eV": -0.08, "the_orbital_that_is_emptied_in_ωB97M-V": {"percent_on": {"N 2p": 77, "H 1s": 19}, "rms_radius_Å": 2.0, "without_that_electron_it_is_a": "doublet"}}, "attachment": {"notes": ["At the neutral's structure, BH(NMe2)2⁻ isn't bound in these calculations, so no vertical affinity is given.", "No form of BH(NMe2)2⁻ was found that holds its electron and lies less than 1 eV above BH(NMe2)2, in ωB97X-D3(BJ) and without zero-point energy."]}, "breaking": {"a_threshold_is": "The least energy that an electron has to bring, for two parts at rest in their lowest forms. An ion can appear later than that, since no barrier or rate of breaking is calculated, and attachment happens only at the molecule's resonances, which aren't calculated either. A negative threshold means that the step gives out energy. To break a bond into neutrals or an ion pair, an electron usually has to excite the molecule first, which can take several eV more than the energy given. Only the breaks that are listed were calculated, and another, such as one within a ligand or the loss of H2 or HX, may need less.", "breaks": [{"parts": [{"species": "B(NMe2)2", "name": "bis(dimethylamido)boron", "spins": {"B(NMe2)2": "doublet", "B(NMe2)2⁺": "singlet", "B(NMe2)2⁻": "singlet"}, "in_ωB97M-V_eV": {"adiabatic ionisation energy": 4.81, "adiabatic electron affinity": -0.01}}, {"species": "H", "name": "hydrogen atom", "spins": {"H": "doublet", "H⁺": "singlet", "H⁻": "singlet"}, "in_ωB97M-V_eV": {"adiabatic ionisation energy": 13.45, "adiabatic electron affinity": 0.76}}], "thresholds": [{"bond dissociation energy at 0 K": "BH(NMe2)2 → B(NMe2)2 + H", "eV": {"ωB97M-V": 4.57, "PBE0-D3(BJ)": 4.31, "r²SCAN-D4": 4.27, "B2GP-PLYP-D3(BJ)": 4.43, "CCSD(T)": 4.51}, "agreement": "They agree on its sign, and span 0.30 eV (7% of ωB97M-V's).", "of_which_eV": {"zero-point": -0.3, "spin–orbit": 0.0}}, {"dissociative ionisation": "e⁻ + BH(NMe2)2 → B(NMe2)2⁺ + H + 2 e⁻", "eV": {"ωB97M-V": 9.38, "PBE0-D3(BJ)": 9.32, "r²SCAN-D4": 9.36, "B2GP-PLYP-D3(BJ)": 9.28, "CCSD(T)": 9.44}, "agreement": "They agree on its sign, and span 0.16 eV (2% of ωB97M-V's).", "of_which_eV": {"zero-point": -0.24, "spin–orbit": 0.0}, "dissociation_energy_of_BH(NMe2)2⁺_into_these_in_ωB97M-V_eV": 1.66}, {"dissociative ionisation": "e⁻ + BH(NMe2)2 → B(NMe2)2 + H⁺ + 2 e⁻", "eV": {"ωB97M-V": 18.02, "PBE0-D3(BJ)": 17.95, "r²SCAN-D4": 17.87, "B2GP-PLYP-D3(BJ)": 18.01, "CCSD(T)": 18.11}, "agreement": "They agree on its sign, and span 0.24 eV (1% of ωB97M-V's).", "of_which_eV": {"zero-point": -0.3, "spin–orbit": 0.0}, "dissociation_energy_of_BH(NMe2)2⁺_into_these_in_ωB97M-V_eV": 10.3}, {"dissociative attachment": "e⁻ + BH(NMe2)2 → B(NMe2)2⁻ + H", "eV": {"ωB97M-V": 4.58, "PBE0-D3(BJ)": 4.54, "r²SCAN-D4": 4.5, "B2GP-PLYP-D3(BJ)": 4.6, "CCSD(T)": 4.5}, "agreement": "They agree on its sign, and span 0.10 eV (2% of ωB97M-V's).", "of_which_eV": {"zero-point": -0.39, "spin–orbit": 0.0}}, {"dissociative attachment": "e⁻ + BH(NMe2)2 → B(NMe2)2 + H⁻", "eV": {"ωB97M-V": 3.8, "PBE0-D3(BJ)": 3.73, "r²SCAN-D4": 3.59, "B2GP-PLYP-D3(BJ)": 3.92, "CCSD(T)": 3.78}, "agreement": "They agree on its sign, and span 0.33 eV (9% of ωB97M-V's).", "of_which_eV": {"zero-point": -0.3, "spin–orbit": 0.0}}, {"ion pair": "e⁻ + BH(NMe2)2 → B(NMe2)2⁺ + H⁻ + e⁻", "eV": {"ωB97M-V": 8.62, "PBE0-D3(BJ)": 8.74, "r²SCAN-D4": 8.68, "B2GP-PLYP-D3(BJ)": 8.77, "CCSD(T)": 8.71}, "agreement": "They agree on its sign, and span 0.15 eV (2% of ωB97M-V's).", "of_which_eV": {"zero-point": -0.24, "spin–orbit": 0.0}}]}, {"parts": [{"species": "BH(NMe2)", "name": "(dimethylamido)hydridoboron", "spins": {"BH(NMe2)": "doublet", "BH(NMe2)⁺": "singlet", "BH(NMe2)⁻": "singlet"}, "in_ωB97M-V_eV": {"adiabatic ionisation energy": 6.24, "adiabatic electron affinity": -0.04}}, {"species": "NMe2", "name": "dimethylaminyl radical", "spins": {"NMe2": "doublet", "NMe2⁺": "singlet", "NMe2⁻": "singlet"}, "in_ωB97M-V_eV": {"adiabatic ionisation energy, to NMe2⁺ (rearranged)": 5.76, "adiabatic electron affinity": 0.47}, "notes": ["NMe2⁺ has 1 stretched or broken C–H bond (1.97 Å) and 1 new N–H contact at a bonding distance (1.02 Å).", "In the search's def2-SVP, the lowest form with the neutral's bonds is a triplet 3.2 eV higher, which may not be a minimum."]}], "thresholds": [{"bond dissociation energy at 0 K": "BH(NMe2)2 → BH(NMe2) + NMe2", "eV": {"ωB97M-V": 4.86, "PBE0-D3(BJ)": 4.63, "r²SCAN-D4": 4.42, "B2GP-PLYP-D3(BJ)": 4.75, "CCSD(T)": 4.82}, "agreement": "They agree on its sign, and span 0.44 eV (9% of ωB97M-V's).", "of_which_eV": {"zero-point": -0.23, "spin–orbit": 0.0}}, {"dissociative ionisation": "e⁻ + BH(NMe2)2 → BH(NMe2)⁺ + NMe2 + 2 e⁻", "eV": {"ωB97M-V": 11.1, "PBE0-D3(BJ)": 11.12, "r²SCAN-D4": 10.98, "B2GP-PLYP-D3(BJ)": 11.06, "CCSD(T)": 11.19}, "agreement": "They agree on its sign, and span 0.21 eV (2% of ωB97M-V's).", "of_which_eV": {"zero-point": -0.22, "spin–orbit": 0.0}, "dissociation_energy_of_BH(NMe2)2⁺_into_these_in_ωB97M-V_eV": 3.39}, {"dissociative ionisation": "e⁻ + BH(NMe2)2 → BH(NMe2) + NMe2⁺ (rearranged) + 2 e⁻", "eV": {"ωB97M-V": 10.61, "PBE0-D3(BJ)": 10.52, "r²SCAN-D4": 10.41, "B2GP-PLYP-D3(BJ)": 10.48, "CCSD(T)": 10.55}, "agreement": "They agree on its sign, and span 0.20 eV (2% of ωB97M-V's).", "of_which_eV": {"zero-point": -0.08, "spin–orbit": 0.0}, "dissociation_energy_of_BH(NMe2)2⁺_into_these_in_ωB97M-V_eV": 2.9}, {"dissociative attachment": "e⁻ + BH(NMe2)2 → BH(NMe2)⁻ + NMe2", "eV": {"ωB97M-V": 4.9, "PBE0-D3(BJ)": 4.85, "r²SCAN-D4": 4.68, "B2GP-PLYP-D3(BJ)": 4.97, "CCSD(T)": 4.86}, "agreement": "They agree on its sign, and span 0.29 eV (6% of ωB97M-V's).", "of_which_eV": {"zero-point": -0.3, "spin–orbit": 0.0}}, {"dissociative attachment": "e⁻ + BH(NMe2)2 → BH(NMe2) + NMe2⁻", "eV": {"ωB97M-V": 4.39, "PBE0-D3(BJ)": 4.24, "r²SCAN-D4": 4.02, "B2GP-PLYP-D3(BJ)": 4.29, "CCSD(T)": 4.3}, "agreement": "They agree on its sign, and span 0.37 eV (8% of ωB97M-V's).", "of_which_eV": {"zero-point": -0.31, "spin–orbit": 0.0}}, {"ion pair": "e⁻ + BH(NMe2)2 → BH(NMe2)⁺ + NMe2⁻ + e⁻", "eV": {"ωB97M-V": 10.64, "PBE0-D3(BJ)": 10.73, "r²SCAN-D4": 10.58, "B2GP-PLYP-D3(BJ)": 10.6, "CCSD(T)": 10.68}, "agreement": "They agree on its sign, and span 0.15 eV (1% of ωB97M-V's).", "of_which_eV": {"zero-point": -0.3, "spin–orbit": 0.0}}]}], "notes": ["In ωB97M-V the lowest dissociative ionisation here is e⁻ + BH(NMe2)2 → B(NMe2)2⁺ + H + 2 e⁻, at 9.38 eV. It's the lowest in the other methods too.", "In ωB97M-V the lowest dissociative attachment here is e⁻ + BH(NMe2)2 → B(NMe2)2 + H⁻, at 3.80 eV. It's the lowest in the other methods too."]}, "structures": [{"species": "BH(NMe2)2", "spin": "singlet", "in_ωB97X-D3(BJ)": {"parts": [{"part": "B", "count": 1, "Hirshfeld_charge_e": 0.14}, {"part": "H", "count": 1, "distances_Å": {"B–H": 1.205}, "Hirshfeld_charge_e": -0.07}, {"part": "NMe2", "count": 2, "distances_Å": {"B–N": 1.42}, "Hirshfeld_charge_e": -0.03}], "angles_degrees": {"H–B–N": [117], "N–B–N": [127]}, "zero_point_energy_eV": 4.921, "atoms_Å": "B 0.000 0.000 0.000; H -0.012 0.778 0.920; C 0.045 -2.513 -0.512; N -0.249 -1.361 0.318; C -0.796 -1.725 1.612; H -0.865 -2.977 -0.938; H 0.719 -2.244 -1.334; H 0.554 -3.287 0.091; H -0.936 -0.827 2.228; H -0.122 -2.418 2.150; H -1.776 -2.227 1.510; C 0.799 1.884 -1.421; N 0.263 0.542 -1.286; C 0.001 -0.090 -2.564; H 0.917 2.344 -0.431; H 0.128 2.522 -2.027; H 1.788 1.877 -1.916; H -0.665 -0.954 -2.446; H -0.505 0.625 -3.236; H 0.925 -0.422 -3.074"}}, {"species": "BH(NMe2)2⁺", "spin": "doublet", "⟨S²⟩_in_ωB97M-V": 0.78, "starts_relaxed": {"by the learned potential": 26, "by DFT": 2}, "in_ωB97X-D3(BJ)": {"parts": [{"part": "B", "count": 1, "Hirshfeld_charge_e": 0.19, "Hirshfeld_spin": -0.05}, {"part": "H", "count": 1, "distances_Å": {"B–H": 1.19}, "Hirshfeld_charge_e": -0.03, "Hirshfeld_spin": 0.0}, {"part": "NMe2", "count": 1, "distances_Å": {"B–N": 1.435}, "Hirshfeld_charge_e": 0.44, "Hirshfeld_spin": 0.56}, {"part": "NMe2", "count": 1, "distances_Å": {"B–N": 1.42}, "Hirshfeld_charge_e": 0.4, "Hirshfeld_spin": 0.49}], "angles_degrees": {"H–B–N": [118, 119], "N–B–N": [124]}, "zero_point_energy_eV": 4.869, "atoms_Å": "B 0.000 0.000 0.000; H -0.050 0.592 1.031; C 0.113 -2.394 -0.983; N -0.248 -1.413 0.031; C -0.812 -1.996 1.243; H -0.784 -2.674 -1.564; H 0.884 -2.008 -1.656; H 0.487 -3.302 -0.488; H -1.170 -1.210 1.917; H -0.041 -2.598 1.753; H -1.641 -2.667 0.967; C 0.752 2.106 -1.069; N 0.297 0.722 -1.186; C 0.095 0.291 -2.564; H 0.978 2.348 -0.025; H -0.029 2.786 -1.447; H 1.653 2.240 -1.689; H -0.614 -0.539 -2.626; H -0.297 1.134 -3.151; H 1.060 -0.008 -3.009"}}], "run_times": ["ωB97X-D3(BJ) relaxations of a neutral species, with its vibrations, and its single points in four functionals and with spin–orbit coupling, and its ions at that structure, its Hartree–Fock orbitals and its dipole in small fields, in PySCF, 2 runs (19 to 20 atoms): 511 to 713 s each on 8 vCPUs (AMD EPYC, Intel Xeon).", "CCSD(T) in a quadruple-zeta basis, in PySCF, 8 runs (19 to 20 atoms): 402 to 3,888 s each on 16 vCPUs (AMD EPYC, Intel Xeon).", "search over the ions' shapes, conformers and spins, with the learned potential OrbMol-v2, 4 runs (9 to 20 atoms): 44 to 107 s each on 4 vCPUs (AMD EPYC, Intel Xeon).", "ωB97X-D3(BJ) relaxations of a cation, with its vibrations, and its single points in four functionals and with spin–orbit coupling, in PySCF, 2 runs (19 to 20 atoms): 393 to 925 s each on 8 vCPUs (AMD EPYC).", "ωB97X-D3(BJ) relaxations of an anion, in PySCF (20 atoms): 132 s on 8 vCPUs (AMD EPYC).", "ωB97X-D3(BJ) relaxations of an anion, with its vibrations, and its single points in four functionals and with spin–orbit coupling, in PySCF (19 atoms): 522 s on 8 vCPUs (AMD EPYC).", "ωB97X-D3(BJ) relaxations of a neutral species, with its vibrations, and its single points in four functionals and with spin–orbit coupling, and its ions at that structure, its Hartree–Fock orbitals and its dipole in small fields, in PySCF, 3 runs (1 to 11 atoms): 6 to 838 s each on 4 vCPUs (AMD EPYC).", "CCSD(T) in a quadruple-zeta basis, in PySCF, 6 runs (1 to 9 atoms): 4 to 250 s each on 4 vCPUs (AMD EPYC, Intel Xeon).", "ωB97X-D3(BJ) relaxations of a cation, with its vibrations, and its single points in four functionals and with spin–orbit coupling, in PySCF, 3 runs (1 to 11 atoms): 4 to 222 s each on 4 vCPUs (AMD EPYC, Intel Xeon).", "ωB97X-D3(BJ) relaxations of an anion, with its vibrations, and its single points in four functionals and with spin–orbit coupling, in PySCF, 3 runs (1 to 11 atoms): 4 to 689 s each on 4 vCPUs (AMD EPYC).", "CCSD(T) in a quadruple-zeta basis, in PySCF, 3 runs (11 atoms): 31 to 322 s each on 8 vCPUs (AMD EPYC)."]}